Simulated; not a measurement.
{"formula": "Rb2Tl2PbBr6", "space_group": "C2/m", "property": "band gap", "method": {"name": "HSE06, without phonons or spin–orbit coupling, but for the values that name the coupling", "program": "dft", "known_error": "In our tests on ten halides of Tl or Pb, HSE06 without spin–orbit coupling missed the measured gap by 0.3 eV on average, either way."}, "notes": ["HSE06's band edges were sought on its k-mesh, at points where the ground state's bands lie at or near their edges, and where its own levels pointed to a narrower gap. So a place that symmetry doesn't fix is usually taken from those bands, and is only rough.", "The change that spin–orbit coupling makes to the gap is from HSE06 made self-consistent with it.", "In our tests on five halides of Tl or Pb, HSE06's gap with the coupling was 0.4 to 1.0 eV narrower than the measured one.", "Coordinates of k are in the reciprocal axes of the conventional cell."], "structure": {"cell": {"a": 8.538, "b": 13.814, "c": 7.714, "beta": 110.26}, "sites": [["Rb", "4g", 0, 0.3422, 0], ["Tl", "4h", 0, 0.1807, 0.5], ["Pb", "2a", 0, 0, 0], ["Br", "4i", 0.2057, 0, 0.7475], ["Br", "8j", 0.2293, 0.1547, 0.2367]], "relaxed_in": "r²SCAN+rVV10", "starting_structure": "a calculated one from the Alexandria database"}, "values": {"band_gap_eV": 3.68, "gap_type": "indirect", "valence_top_at": "near k = (0, 0.51, 0)", "conduction_bottom_at": "zone-boundary point k = (0, 1, 0)", "least_direct_gap_eV": 3.8, "least_direct_gap_at": "zone-boundary point k = (0, 1, 0)", "band_gap_with_spin_orbit_eV": 3.11, "least_direct_gap_with_spin_orbit_eV": 3.21}, "ground_state": {"method": "r²SCAN+rVV10", "program": "dft", "energy_above_hull_meV_per_atom": 48, "band_gap_eV": 3.25, "band_gap_with_spin_orbit_eV": 2.69, "magnetic_order": "none"}, "notes_on_the_results": {"notes": ["At their nearest, the two edges' k-points lie 0.22 Å⁻¹ apart."]}, "run_times": {"this_property": ["HSE06 single point with band energies, 2 runs (11 atoms): 9 s (12 k-points, bands at 1 k-point) and 28 s (18 k-points, bands at 5 k-points) on 16 vCPUs (AMD EPYC).", "HSE06+SOC single point with band energies (11 atoms, 12 k-points, bands at 1 k-point): 1.8 min on 16 vCPUs (Intel Xeon).", "Together these used 39 vCPU-minutes."]}}